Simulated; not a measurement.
{"formula": "Eu(NO3)3", "space_group": "P2_1/c", "property": "relaxed structure and formation energy", "method": {"name": "r²SCAN+rVV10", "program": "dft", "known_error": "On layered crystals in our tests, it missed measured formation enthalpies by 0.08 eV per atom and volumes by 1.9% on average. Its competing phases and elements may have used any of our builds. Put on one zero, their energies agreed within 0.13 meV per atom in nine of ten, but about one magnetic run in fifty ended in another state."}, "notes": ["A learned potential took the relaxation's first steps, and DFT finished it. No distortion of lower symmetry was looked for, except any that an order of spins or orbitals brings, so the crystal may be unstable against one.", "The hull is built from a list of measured and predicted phases of these elements, in the same method. Most of those were relaxed by a learned potential and then loosely by DFT, which in a few left the potential's cell as it was.", "A label such as N1 counts that element's sites, in the structure's order.", "Our list of phases has no other structure of this formula, so none was compared.", "r²SCAN puts Eu's filled 4f levels too high, which narrows the gap of a compound of divalent Eu or closes it, and its volume can be 5% too small. It also binds trivalent Eu too weakly, by about 0.6 eV for each Eu atom beyond its usual error, in our test against measurement.", "Beside the open 4f shell of trivalent Ce, Eu or Yb, the gap in r²SCAN+rVV10 usually opens at the 4f levels, and was 4 to 8 times too narrow in our tests on five oxides.", "r²SCAN+rVV10 can choose the wrong magnetic order, or give one to a crystal that really has none."], "caution": "Some of these results are doubtful; see the notes after them.", "values": {"formation_energy_eV_per_atom": -0.958, "energy_above_hull_meV_per_atom": 0, "cohesive_energy_eV_per_atom": 4.22, "band_gap_eV": 0.32, "gap_is_direct": false, "least_direct_gap_eV": 0.33, "density_g_per_cm3": 3.38, "volume_Å3_per_atom": 12.78, "magnetic_order": "ferromagnetic", "kind_of_order_is_decided_in_this_method": false, "net_moment_μB_per_formula_unit": 6.0, "dimensions_of_bonding": 2, "is_polar": false, "nearest_neighbours_Å": {"N–O": 1.23, "Eu–O": 2.38}, "neighbours": {"Eu": "10 O at 2.38 to 2.60 Å", "N1, N2 and N3": "3 O at 1.23 to 1.29 Å", "O1, O2, O3, O4, O6, O7, O8 and O9": "1 N at 1.23 to 1.26 Å and 1 Eu at 2.38 to 2.60 Å", "O5": "1 N at 1.29 Å and 2 Eu at 2.49 and 2.52 Å"}, "shortest_distances_of_other_pairs_Å": {"Eu–N": 2.87}, "lowest_mixture_of_other_formulas": [{"formula": "Eu(NO3)2", "space_group": "Pa-3", "share_of_atoms": 0.692, "formation_energy_eV_per_atom": -1.201, "structure_is_by_analogy": true}, {"formula": "N2O4", "space_group": "Im-3", "share_of_atoms": 0.231, "formation_energy_eV_per_atom": -0.233, "structure_is_from": "the Materials Project"}, {"formula": "O2", "space_group": "C2/m", "share_of_atoms": 0.077, "formation_energy_eV_per_atom": -0.068, "structure_is_from": "the Materials Project"}], "energy_above_that_mixture_meV_per_atom": -68}, "structure": {"cell": {"a": 10.928, "b": 6.226, "c": 9.785, "beta": 93.58}, "sites": [["Eu", "4e", 0.2403, 0.179, 0.2119], ["N", "4e", 0.0054, 0.1171, 0.6668], ["N", "4e", 0.2915, 0.7267, 0.1933], ["N", "4e", 0.3835, 0.2121, 0.9687], ["O", "4e", 0.0438, 0.2463, 0.581], ["O", "4e", 0.0767, 0.0712, 0.7694], ["O", "4e", 0.098, 0.5385, 0.8485], ["O", "4e", 0.2207, 0.6841, 0.6044], ["O", "4e", 0.2652, 0.2244, 0.9589], ["O", "4e", 0.3179, 0.5332, 0.1837], ["O", "4e", 0.3368, 0.6636, 0.7908], ["O", "4e", 0.4328, 0.1536, 0.0794], ["O", "4e", 0.439, 0.2392, 0.3676]], "relaxed_in": "r²SCAN+rVV10", "before_relaxation": {"source": "a calculated one from the Materials Project", "space_group": "P2_1/c", "cell": {"a": 11.078, "b": 6.308, "c": 9.937, "beta": 92.95}, "sites": [["Eu", "4e", 0.2416, 0.1844, 0.2131], ["N", "4e", 0.0068, 0.1141, 0.6713], ["N", "4e", 0.2901, 0.7328, 0.1939], ["N", "4e", 0.3821, 0.2146, 0.9679], ["O", "4e", 0.0464, 0.2392, 0.585], ["O", "4e", 0.0757, 0.0727, 0.774], ["O", "4e", 0.0955, 0.5353, 0.8439], ["O", "4e", 0.2224, 0.6765, 0.6053], ["O", "4e", 0.2653, 0.23, 0.9603], ["O", "4e", 0.313, 0.5393, 0.1852], ["O", "4e", 0.3356, 0.6593, 0.79], ["O", "4e", 0.4317, 0.161, 0.0776], ["O", "4e", 0.437, 0.2446, 0.3653]]}}, "notes_on_the_results": {"notes": ["Through its 10 O, Eu shares edges with 4 N, and corners with 2 Eu and 2 N. Through their 3 O, N1 and N2 each share an edge with 1 Eu, and a corner with 1 Eu. Through its 3 O, N3 shares edges with 2 Eu.", "The strongest bonds, judged by their lengths, form layers, and the shortest contact between those is O–O at 2.92 Å.", "The formation energy is relative to distorted bcc Eu (antiferromagnetic in r²SCAN+rVV10), N₂ molecules and O₂ molecules.", "The relaxed crystal is itself among the listed phases, one from the Materials Project, and the Materials Project or the COD lists a sample in its space group.", "Its Eu has a moment of about 6 μB, which marks it as trivalent, or nearly so. The real trivalent ion has no moment in its ground state, since its orbital moment, which is left out here, cancels its spin. r²SCAN+rVV10 also puts its one empty majority-spin 4f level at or just above the Fermi level, which closes any real gap or makes it far too narrow.", "The magnetic order is undecided, since the lowest states are too close to rank with confidence.", "The band gap is indirect, from the zone-boundary point k = (0.5, 0, 0) to a point near k = (0.29, 0.37, −0.01). Both edges of the gap belong to the majority spin. The least direct gap within one spin lies at the zone-boundary point k = (0.5, 0, 0). Here k is in the reciprocal axes of the conventional cell."]}, "run_times": {"relaxation_and_ground_state": ["The learned potential PET-OMat, first guess at the structure, which DFT may not use (52 atoms): 18 s on 4 vCPUs (AMD EPYC).", "r²SCAN+rVV10 single point, 17 runs (spin-polarised): from 19 s (52 atoms, 12 k-points) to 57 s (52 atoms, 64 k-points) on 16 vCPUs (AMD EPYC), summing to 10 min.", "r²SCAN+rVV10 relaxation, 5 runs (spin-polarised): from 50 s (52 atoms, 60 k-points, 2 steps) to 2.2 min (52 atoms, 64 k-points, 2 steps) on 16 vCPUs (AMD EPYC), summing to 7.7 min.", "r²SCAN+rVV10 single point with band energies, 2 runs (52 atoms, 64 k-points, spin-polarised): 85 s (bands at 40 k-points) and 1.7 min (bands at 94 k-points) on 16 vCPUs (AMD EPYC).", "Together these used 5.6 vCPU-hours."]}}